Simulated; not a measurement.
{"formula": "ZnS", "space_group": "P3m1", "property": "Bader charges", "method": {"name": "r²SCAN, with Bader's analysis of the density", "program": "our DFT code", "known_error": "In our tests on over 100 crystals, our DFT code's and VASP's mean charges of an element differed by 0.01 e in the median, and by about 0.3 e at most, in perchlorates, where our DFT code's match a calculation with all the electrons."}, "notes": ["A Bader charge is not an oxidation state: in a salt it's usually smaller, and in an alloy it also counts how the atoms share the space.", "Our own script averages the atoms' charges, and gives any maximum of the density on a bond between two like atoms of a non-metal or metalloid to those atoms.", "The remaining notes are on the crystal's structure and ground state.", "The gap in r²SCAN is typically 20 to 30% too narrow, by our tests."], "structure": {"cell": {"a": 3.81, "c": 62.288}, "sites": [["Zn", "1a", 0, 0, 0], ["Zn", "1a", 0, 0, 0.1001], ["Zn", "1a", 0, 0, 0.2001], ["Zn", "1a", 0, 0, 0.3501], ["Zn", "1a", 0, 0, 0.5001], ["Zn", "1a", 0, 0, 0.6501], ["Zn", "1a", 0, 0, 0.8], ["Zn", "1b", "1/3", "2/3", 0.1501], ["Zn", "1b", "1/3", "2/3", 0.3], ["Zn", "1b", "1/3", "2/3", 0.4001], ["Zn", "1b", "1/3", "2/3", 0.6], ["Zn", "1b", "1/3", "2/3", 0.7001], ["Zn", "1b", "1/3", "2/3", 0.85], ["Zn", "1b", "1/3", "2/3", 0.9501], ["Zn", "1c", "2/3", "1/3", 0.05], ["Zn", "1c", "2/3", "1/3", 0.2501], ["Zn", "1c", "2/3", "1/3", 0.45], ["Zn", "1c", "2/3", "1/3", 0.5501], ["Zn", "1c", "2/3", "1/3", 0.7501], ["Zn", "1c", "2/3", "1/3", 0.9], ["S", "1a", 0, 0, 0.0626], ["S", "1a", 0, 0, 0.1627], ["S", "1a", 0, 0, 0.3125], ["S", "1a", 0, 0, 0.4625], ["S", "1a", 0, 0, 0.6126], ["S", "1a", 0, 0, 0.7626], ["S", "1a", 0, 0, 0.9625], ["S", "1b", "1/3", "2/3", 0.1126], ["S", "1b", "1/3", "2/3", 0.2626], ["S", "1b", "1/3", "2/3", 0.3626], ["S", "1b", "1/3", "2/3", 0.5626], ["S", "1b", "1/3", "2/3", 0.6627], ["S", "1b", "1/3", "2/3", 0.8125], ["S", "1b", "1/3", "2/3", 0.9126], ["S", "1c", "2/3", "1/3", 0.0125], ["S", "1c", "2/3", "1/3", 0.2126], ["S", "1c", "2/3", "1/3", 0.4126], ["S", "1c", "2/3", "1/3", 0.5126], ["S", "1c", "2/3", "1/3", 0.7126], ["S", "1c", "2/3", "1/3", 0.8625]], "relaxed_in": "r²SCAN", "starting_structure": "a measured one from the Crystallography Open Database"}, "values": {"mean_charges_e": {"Zn": 0.97, "S": -0.97}, "mean_basin_volumes_Å3": {"Zn": 13.1, "S": 26.0}}, "ground_state": {"method": "r²SCAN", "program": "our DFT code", "energy_above_hull_meV_per_atom": 0, "magnetic_order": "none"}, "run_times": {"this_property": ["Our DFT code, r²SCAN single point with Bader charges (40 atoms, 100 k-points): 39 s on 16 vCPUs (Intel Xeon)."]}}